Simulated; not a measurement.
{"formula": "Y4Bi3", "space_group": "I-43d", "property": "Bader charges", "method": {"name": "r²SCAN+rVV10, with Bader's analysis of the density", "program": "our DFT code", "known_error": "In our tests on over 100 crystals, our DFT code's and VASP's mean charges of an element differed by 0.01 e in the median, and by about 0.3 e at most, in perchlorates, where our DFT code's match a calculation with all the electrons."}, "notes": ["A Bader charge is not an oxidation state: in a salt it's usually smaller, and in an alloy it also counts how the atoms share the space.", "Our own script averages the atoms' charges, and gives any maximum of the density on a bond between two like atoms of a non-metal or metalloid to those atoms.", "Electrons between the atoms, as in an electride, count as an atom's unless the density has a maximum there.", "The values leave out spin–orbit coupling.", "The remaining notes are on the crystal's structure and ground state.", "r²SCAN+rVV10 can give a metal moments that are too large, or that the real one lacks, and can choose the wrong order."], "structure": {"cell": {"a": 9.363}, "sites": [["Y", "16c", 0.074, 0.074, 0.074], ["Bi", "12a", 0.375, 0, 0.25]], "relaxed_in": "r²SCAN+rVV10", "starting_structure": "a calculated one, made by putting other elements into a structure from the Materials Project or the Crystallography Open Database and relaxing it with the learned potential PET-OMat"}, "values": {"mean_charges_e": {"Y": 1.43, "Bi": -1.91}, "mean_basin_volumes_Å3": {"Y": 19.0, "Bi": 43.1}}, "ground_state": {"method": "r²SCAN+rVV10", "program": "our DFT code", "energy_above_hull_meV_per_atom": 37, "magnetic_order": "ferromagnetic"}, "run_times": {"this_property": ["Our DFT code, r²SCAN+rVV10 single point with Bader charges (14 atoms, 6×6×6 k-mesh, spin-polarised): 50 s on 16 vCPUs (AMD EPYC)."]}}